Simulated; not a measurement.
{"formula": "MgZr5Sb3", "space_group": "P6_3/mcm", "property": "electric field gradients and quadrupole couplings", "method": {"name": "r²SCAN", "program": "dft", "known_error": "In our tests on 74 crystals, 83 quadrupole couplings of various elements lay typically 10% from the measured ones, and within 25% four times in five, though small ones can be far off."}, "notes": ["The gradients are for atoms at rest. Vzz is the tensor's principal value of largest size. A coupling is the size of eQVzz/h, for the isotope's tabulated quadrupole moment Q (Stone, IAEA, INDC(NDS)-0833, 2021). A site's number counts its element's sites in the structure's order.", "Spin–orbit coupling is left out, which can move the gradients at and beside Sb. In our tests it moved some heavy elements' by next to nothing, and Bi's in Bi₂Se₃ by over half."], "caution": "Some of these results are doubtful; see the notes after them.", "structure": {"cell": {"a": 8.71, "c": 5.912}, "sites": [["Mg", "2b", 0, 0, 0], ["Zr", "4d", "1/3", "2/3", 0], ["Zr", "6g", 0.2836, 0, 0.25], ["Sb", "6g", 0.6227, 0, 0.25]], "relaxed_in": "r²SCAN", "starting_structure": "a guess, made by putting other elements into another crystal's structure, and relaxing or resizing it with learned potentials"}, "values": {"sites": {"Mg": {"Vzz_1e21_V_per_m2": -1.26, "asymmetry": 0.0, "isotope": "25Mg", "quadrupole_coupling_size_MHz": 6.07, "highest_NQR_line_MHz": 1.82}, "Zr1": {"Vzz_1e21_V_per_m2": -2.15, "asymmetry": 0.0, "isotope": "91Zr", "quadrupole_coupling_size_MHz": 9.15, "highest_NQR_line_MHz": 2.75}, "Zr2": {"Vzz_1e21_V_per_m2": 2.02, "asymmetry": 0.99, "isotope": "91Zr", "quadrupole_coupling_size_MHz": 8.58, "highest_NQR_line_MHz": 2.27}, "Sb": {"Vzz_1e21_V_per_m2": -3.31, "asymmetry": 0.47, "Vzz_axis": "at right angles to c", "isotope": "121Sb", "quadrupole_coupling_size_MHz": 43.4, "highest_NQR_line_MHz": 12.5}}}, "ground_state": {"method": "r²SCAN", "program": "dft", "energy_above_hull_meV_per_atom": 63, "magnetic_order": "none"}, "notes_on_the_results": {"notes": ["By Löwdin's projections, Sb's p orbital along the axis of Vzz holds 1.25 electrons, and the two across it 1.23 each on average. These counts move charge from anions to cations, so they compare only between sites with like neighbours, and to about 0.03 electron. In our tests an imbalance of under 0.2 electron followed the gradient poorly.", "At Mg, Zr1 and Zr2, a coarser mesh of k-points may change the gradient by up to a quarter, or by 0.04 × 10²¹ V/m² where it is small.", "Where the asymmetry is near 1, Vzz's sign and axis say little."]}, "run_times": {"this_property": ["r²SCAN single point with electric field gradients, 2 runs (18 atoms): 13 s (324 k-points) and 17 s (704 k-points) on 16 vCPUs (Intel Xeon).", "r²SCAN single point (18 atoms, 324 k-points): 22 s on 16 vCPUs (Intel Xeon).", "Together these used 14 vCPU-minutes."]}}